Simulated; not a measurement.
{"formula": "MnInF3", "space_group": "Ama2", "property": "altermagnetism and spin splitting", "method": {"name": "r²SCAN+U (U = 1.7 eV on Mn)", "program": "dft", "known_error": "Its classing of a given order agreed with a second analysis for all 137 antiferromagnets in our tests, so it is as sure as the calculated order and structure."}, "notes": ["In the calculated order, spins are opposed in half of the Mn–Mn pairs at 3.39 Å and in all at 4.04 Å. The real crystal's pattern can be another.", "The remaining notes are on the crystal's structure and ground state.", "In our tests on five chlorides and bromides, the gap in r²SCAN with a U was up to 1.5 eV too narrow. We have tested no fluoride, whose gap may be several eV too narrow.", "r²SCAN+U can choose the wrong magnetic order, or give one to a crystal that really has none."], "caution": "The crystal's structure or ground state is in some doubt; see the notes after the results.", "structure": {"cell": {"a": 4.039, "b": 13.65, "c": 6.732}, "sites": [["Mn", "4b", 0.25, 0.0995, 0], ["In", "4b", 0.25, 0.3737, 0.0018], ["F", "4b", 0.25, 0.1149, 0.2984], ["F", "4b", 0.25, 0.2266, 0.8555], ["F", "4b", 0.25, 0.4398, 0.4938]], "relaxed_in": "r²SCAN+U (U = 1.7 eV on Mn)", "starting_structure": "a calculated one from the Alexandria database"}, "values": {"is_altermagnet": false, "largest_spin_moment_within_a_sphere_μB": 4.09, "best_other_order_less_best_altermagnet_meV_per_magnetic_atom": -7.5}, "ground_state": {"method": "r²SCAN+U", "program": "dft", "energy_above_hull_meV_per_atom": 126, "magnetic_order": "antiferromagnetic"}, "notes_on_the_results": {"notes": ["It isn't an altermagnet, since a translation takes one spin's atoms to the other's, which makes the two spins' bands the same at every k-point. Of the orders that were searched, the best altermagnet lies 7.5 meV per Mn higher. That compares the best order of each sort on the structure and k-points of the search's rougher runs, and so leaves out what each gains by relaxing.", "The remaining notes are on the crystal's structure and ground state.", "Another structure of this formula, one from the Materials Project in space group R3m, lies 72 meV per atom below the crystal."]}}